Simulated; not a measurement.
{"formula": "Fe2VAl", "space_group": "P4/mmm", "property": "plasma frequency and Fermi velocity", "method": {"name": "r²SCAN", "program": "The DFT code and BoltzTraP2 26.3.1", "known_error": "In our tests on 28 metals, its plasma frequencies missed the measured ones by 13% in the median and were mostly too high, most of all in the magnets Fe and FeSn, at 1.7 and 2.6 times the measured."}, "notes": ["BoltzTraP2 interpolated the bands from 1237 irreducible k-points. The sums over the Fermi surface are at 300 K, without spin–orbit coupling. The plasma frequency is Drude's, unscreened. All electrons are taken to have one mean free path λ, which isn't calculated. Correlations that make electrons heavier are left out.", "These are the figures of the magnetic order that is given, and can change much with that order.", "The remaining notes are on the crystal's structure and ground state.", "r²SCAN puts the magnetic metals Cr, Fe and Co too low in energy beside many of their compounds, so one that has been made can seem unstable, most of all where that element is among its competing phases."], "caution": "The crystal's structure or ground state is in some doubt; see the notes after the results.", "structure": {"cell": {"a": 2.838, "c": 5.663}, "sites": [["Fe", "2g", 0, 0, 0.2389], ["V", "1c", 0.5, 0.5, 0], ["Al", "1d", 0.5, 0.5, 0.5]], "relaxed_in": "r²SCAN", "starting_structure": "a calculated one from the Open Quantum Materials Database"}, "values": {"plasma_frequency_eV": 2.09, "rms_fermi_velocity_1e5_m_per_s": 2.43, "resistivity_times_mean_free_path_1e-16_ohm_m2": 38.9, "lowest_plasma_frequency_eV": 1.63, "highest_plasma_frequency_eV": 2.29, "resistivity_times_mean_free_path_along_best_axis_1e-16_ohm_m2": 31.6, "resistivity_times_mean_free_path_along_worst_axis_1e-16_ohm_m2": 72.6}, "ground_state": {"method": "r²SCAN", "program": "dft", "energy_above_hull_meV_per_atom": 64, "magnetic_order": "antiferromagnetic", "kind_of_order_is_decided_in_this_method": false}, "notes_on_the_results": {"notes": ["The plasma frequency is 2.29 eV in the ab plane and 1.63 along c, with a root mean square of 2.09. On their own k-mesh, these sums have 0.32 states per eV and atom at the Fermi level.", "The resistivity times λ is 31.6 × 10⁻¹⁶ Ω m² in the ab plane and 72.6 along c, with a harmonic mean of 38.9.", "The remaining notes are on the crystal's structure and ground state.", "The crystal lies 64 meV per atom above another structure of this formula, one from the Materials Project in space group Fm-3m.", "The magnetic order is undecided, since the lowest states are too close to rank with confidence. DFT often gives a metal weak moments that the real one lacks, so this one's may not be real."]}, "run_times": {"this_property": ["r²SCAN single point with band energies, 8 runs (8 atoms, 2,304 k-points, spin-polarised): from 21 s to 58 s (both of those: bands at 320 k-points) on 16 vCPUs, summing to 4.6 min.", "BoltzTraP2, band interpolation and Boltzmann transport, 4 runs (8 atoms, 12 bands): from 9 s (87 irreducible k-points) to 21 s (1,237 irreducible k-points) on 4 vCPUs (AMD EPYC), summing to 52 s.", "Together these used 77 vCPU-minutes."]}}